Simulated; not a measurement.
{"property": "migration barrier of a dopant or an impurity", "host": "Pt", "host_structure": "fcc", "guest": "Re", "defect": "Re on a site of Pt, paired with a vacancy of Pt", "definition": "The highest point of the lowest path that was found on which the guest can travel without end in at least one direction, counted from the defect's lowest form (a form is a relaxed local minimum). As for diffusion in equilibrium, the path needn't pass through that form, though a guest that starts there has to get out of it first. Only paths on which the vacancy stays within 4.0 Å of the guest's site count, so the path has any way that the vacancy needs round the guest as well as their exchange. It leaves out the energy to form the vacancy.", "method": "Plane-wave PAW DFT in our DFT code, on the host's r²SCAN lattice, with the supercell fixed and all atoms free. Forms were relaxed from many starts and joined by climbing-image elastic bands, in r²SCAN at 420 eV, in 108 sites with 2×2×2 k-points. In all it took 7 relaxations and 7 bands in r²SCAN. r²SCAN's barrier is from single points on the deciding structures, at 520 eV with 4×4×4 k-points. It has no spin polarisation. There is no zero-point, thermal, spin–orbit or added dispersion term.", "known_errors": "r²SCAN missed 10 measured activation energies of solutes in Cu and Al by 0.23 eV on average (at worst 0.56 too low). No other host was checked. The search can miss a lower form or path. A second one, with other random starts and twice the effort, moved 3 of 97 barriers by over 0.1 eV. VASP, on the same structures, came within 0.02 eV of 18 r²SCAN barriers of closed-shell defects in hosts with a gap, on average, and 0.11 at worst.", "migration_barrier_eV": {"r2SCAN": 2.88}, "r2SCAN_barrier_is_for_travel": "in all three dimensions", "highest_hop_in_which_the_guest_moves": {"top_over_the_lowest_form_eV": {"r2SCAN": 2.88}, "top_over_its_own_lower_end_in_r2SCAN_as_relaxed_eV": 2.77}, "diffusion_by_thermal_vacancies": {"about": "The activation energy is the formation energy, less the binding (positive if they attract), plus the migration barrier, all in r²SCAN.", "r2SCAN_vacancy_formation_eV": 0.58, "r2SCAN_binding_of_the_lowest_pair_eV": 0.13, "r2SCAN_activation_energy_eV": 3.33}, "directions": {"about": "These are r²SCAN's as relaxed, and those by extent count from form A. Directions and planes are in the conventional cell, and stand for their equivalents, which together may span more dimensions than one path does. All but the lowest had a lighter search, and so are upper bounds.", "r2SCAN_barriers_by_extent_of_travel_eV": {"in all three dimensions": 2.99}}, "path": {"about": "Structures and energies here are r²SCAN's as relaxed, before the final single points, and energies count from form A. A letter stands for all of a form's copies by symmetry, and a hop may be taken either way. Up to five of the lowest forms are listed, with those on the path. Other atoms than those named may lie well off their sites.", "forms": {"A": {"r2SCAN_energy_eV": 0.0, "is": "Re on a site of Pt, with a site of Pt empty 3.9 Å from its own. Nearest to the guest are 12 Pt at 2.72 to 2.76 Å."}, "B": {"r2SCAN_energy_eV": 0.22, "is": "Re on a site of Pt, with a site of Pt empty 2.8 Å from its own. Nearest to the guest are 11 Pt at 2.67 to 2.74 Å."}}, "hops": [{"hop": 1, "between": ["B", "A"], "largest_moves": "Pt by 2.7 Å", "r2SCAN_energies_along_it_eV": [0.22, 0.57, 1.65, 1.44, 0.95, 0.36, 0.0]}, {"hop": 2, "between": ["B", "B"], "largest_moves": "Re by 2.9 Å", "r2SCAN_energies_along_it_eV": [0.22, 0.75, 2.25, 2.99, 2.25, 0.75, 0.22], "is_the_highest": true}], "a_sequence_of_hops_that_repeats": [1, 2, 1], "at_the_highest_saddle": "Nearest to the guest are 6 Pt at 2.46 to 2.66 Å."}, "r2SCAN_as_relaxed_by_sites_in_the_supercell_eV": {"108": 2.99}, "structures": {"about": "The cells are the host's r²SCAN ones. The atoms are those within 4.5 Å of the guest, in Å from it, as r²SCAN relaxed them. The saddle needn't lie beside the lowest form.", "space_group": "Fm-3m (225)", "conventional_cell_ang": [[3.94, 0.0, 0.0], [0.0, 3.94, 0.0], [0.0, 0.0, 3.94]], "supercell_ang": [[0.0, 0.0, 11.82], [11.82, 0.0, 0.0], [0.0, 11.82, 0.0]], "lowest_form": ["Re 0.00 0.00 0.00", "Pt -1.95 -1.89 0.00", "Pt -1.95 1.89 0.00", "Pt -1.95 0.00 1.89", "Pt -1.95 0.00 -1.89", "Pt 0.01 -1.93 -1.93", "Pt 0.01 -1.93 1.93", "Pt 0.02 1.93 1.93", "Pt 0.02 1.93 -1.93", "Pt 1.96 -1.93 0.00", "Pt 1.96 1.93 0.00", "Pt 1.96 0.00 1.94", "Pt 1.96 0.00 -1.94", "Pt 0.04 -3.96 0.00", "Pt 0.04 0.00 -3.97", "Pt 0.04 3.97 0.00", "Pt 0.04 0.00 3.97", "Pt 4.01 0.00 0.00"], "highest_saddle": ["Re 0.00 0.00 0.00", "Pt -0.80 0.80 2.18", "Pt -0.80 0.80 -2.18", "Pt 1.13 -1.13 -1.94", "Pt 1.13 -1.13 1.94", "Pt -2.58 0.66 0.00", "Pt -0.66 2.58 0.00", "Pt 1.09 -3.06 0.00", "Pt 3.06 -1.09 0.00", "Pt -2.72 -1.19 1.97", "Pt 1.19 2.72 1.97", "Pt -2.72 -1.19 -1.97", "Pt 1.19 2.72 -1.97", "Pt 3.10 0.79 1.95", "Pt -0.79 -3.10 1.95", "Pt -0.79 -3.10 -1.95", "Pt 3.10 0.79 -1.95", "Pt -2.70 -3.10 0.00", "Pt 3.10 2.70 0.00", "Pt -0.80 -1.21 4.00", "Pt 1.21 0.80 4.00", "Pt -0.80 -1.21 -4.00", "Pt 1.21 0.80 -4.00", "Pt -2.73 2.73 1.97", "Pt -2.73 2.73 -1.97"]}, "warnings_in_any_run_including_those_set_aside": {"cutoff_below_recommended": "The cutoff of 420 eV is below the recommended 500 eV."}, "run_times": ["a stretch of the search, which is many r²SCAN relaxations and elastic bands, in our DFT code, 2 runs (107 atoms): 865 to 6,747 s each on 16 vCPUs (AMD EPYC).", "r²SCAN single point, at the higher cutoff and on the finer mesh, in our DFT code, 3 runs (107 atoms): 657 to 879 s each on 16 vCPUs (AMD EPYC).", "r²SCAN relaxation and single point of a cell without the pair, in our DFT code, 3 runs (107 to 108 atoms): 673 to 891 s each on 16 vCPUs (AMD EPYC)."]}